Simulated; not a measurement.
{"formula": "CaY3Mn4O12", "space_group": "Pm", "property": "magnetic moments under pressure", "method": {"name": "r²SCAN+U (U = 1.7 eV on Mn), from cells of slightly less and more volume with the shape and atoms relaxed, at 0 K", "program": "dft", "known_error": "In our tests of r²SCAN on three strongly magnetic metals, the net moment's fall with pressure was within 12% of the measured one in two of them, but three times too small in YFe₂, and in 29 crystals whose d ln m/d ln V was 1 or more, another meta-GGA found no magnetic order in half, and typically differed by a factor of two in the rest."}, "notes": ["The remaining notes are on the crystal's structure and ground state.", "r²SCAN+U can choose the wrong magnetic order, or give one to a crystal that really has none."], "caution": "The crystal's structure or ground state is in some doubt; see the notes after the results.", "values": {"log_moment_slope_with_log_volume": 0.25, "hydrostatic_bulk_modulus_GPa": 180}, "structure": {"cell": {"a": 5.276, "b": 7.477, "c": 5.611, "beta": 90.96}, "sites": [["Ca", "1a", 0.0016, 0, 0.0038], ["Y", "1a", 0.4719, 0, 0.5115], ["Y", "1b", 0.504, 0.5, 0.3708], ["Y", "1b", 0.9689, 0.5, 0.869], ["Mn", "2c", 0.4842, 0.2482, 0.9425], ["Mn", "2c", 0.9897, 0.2487, 0.4385], ["O", "1a", 0.577, 0, 0.9079], ["O", "1a", 0.8847, 0, 0.4125], ["O", "1b", 0.0901, 0.5, 0.4721], ["O", "1b", 0.3835, 0.5, 0.9726], ["O", "2c", 0.1892, 0.204, 0.7393], ["O", "2c", 0.289, 0.2043, 0.2601], ["O", "2c", 0.6969, 0.3028, 0.6297], ["O", "2c", 0.7862, 0.3066, 0.1388]], "relaxed_in": "r²SCAN+U (U = 1.7 eV on Mn)", "starting_structure": "a guess, made by putting other elements into another crystal's structure, and relaxing or resizing it with learned potentials"}, "ground_state": {"method": "r²SCAN+U", "program": "dft", "energy_above_hull_meV_per_atom": 2, "magnetic_order": "ferromagnetic", "kind_of_order_is_decided_in_this_method": false}, "notes_on_the_results": {"notes": ["With 2% less and more volume (steps of 0.02 in ln V), and the shape and atoms relaxed, in the same magnetic order, the pressure changes by +3.78 and −3.42 GPa, which is a bulk modulus of 180 GPa. Each 1% of volume changes a by 0.32%, b by 0.28% and c by 0.41%, and the angles too.", "The integral of the spin density's size, which is 0.81 μB per atom, changes by −0.48% when squeezed and by +0.53% when stretched, so d ln m/d ln V is 0.25. The net moment doesn't change.", "The remaining notes are on the crystal's structure and ground state.", "The ground state's Fermi level lies about 1.4 eV above a gap of about 0.5 eV, with 3 electrons between them for every 20 atoms.", "The crystal comes out as a metal with its U, which suits insulators: a U favours moments, and an order of charges or orbitals that would open a gap can be missed."]}, "run_times": {"this_property": ["r²SCAN+U relaxation in a fixed cell, 9 runs (20 atoms, 420 k-points, spin-polarised): from 98 s (4 steps) to 3.1 min (5 steps) on 16 vCPUs (AMD EPYC), summing to 21 min."]}}